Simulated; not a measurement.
{"formula": "C12H9Br2IN2Zn", "space_group": "P-1", "property": "orbital make-up of the electronic states", "method": {"name": "r²SCAN+rVV10, with Löwdin's projections of the states", "program": "our DFT code", "known_error": "In our tests on 61 crystals, our DFT code and VASP agreed within 0.05 eV on a centre and 1 point on a share nine times in ten, but another choice of orbitals often changes a share by 10 to 60% of itself, and typically moves a centre by 0.1 eV, or by 0.3 for an early metal's d and 0.7 for a metal's p."}, "notes": ["Our DFT code projects the states on free atoms' orbitals, made orthogonal by Löwdin's method, and our own script averages over energy, so counts and shares are approximate.", "A shell's centre is the mean energy of the middle 80% of its filled states, over all its element's atoms, and its marks are the means around their 10% and 90% points. Its count includes its share of the bonds, so a formally empty shell has one too.", "In our tests against measurement (in arXiv:1505.05245 and arXiv:2007.11150), r²SCAN put the d states of Zn and Cd 1.6 to 3.2 eV too high.", "Energies are from the valence-band top, and states are counted down to −12 eV, or −17 for Zn 3d. A shell may have gaps between its marks, so its centre is a mean and needn't be a level. Weight in a distant band can pull a mark far out, and the centre too.", "The shares of the highest filled and the lowest empty state are means over any states that are degenerate with them. Those within 0.3 eV can differ, since a flatter band nearby can outweigh that state.", "The rest of the states lies in shells that aren't named, such as most elements' outer s, or in no orbital, as between the atoms. Most metals' empty p shells aren't projected on, so their neighbours' counts and shares take in part of that weight.", "These states are calculated without spin–orbit coupling, which would split Br 4p and I 5p."], "caution": "Some of these results are doubtful; see the notes after them.", "structure": {"cell": {"a": 7.586, "b": 8.748, "c": 11.159, "alpha": 88.18, "beta": 71.34, "gamma": 86.34}, "sites": [["N", "2i", 0.0469, 0.0269, 0.2383], ["N", "2i", 0.2498, 0.9429, 0.0027], ["H", "2i", 0.0354, 0.4418, 0.3491], ["H", "2i", 0.1379, 0.0216, 0.5875], ["H", "2i", 0.1564, 0.7549, 0.5068], ["H", "2i", 0.2339, 0.3649, 0.1336], ["H", "2i", 0.2652, 0.6579, 0.9329], ["H", "2i", 0.3554, 0.1612, 0.9744], ["H", "2i", 0.4021, -0.0046, 0.4135], ["H", "2i", 0.4365, 0.1085, 0.7933], ["H", "2i", 0.4264, 0.5536, 0.7217], ["Zn", "2i", 0.1022, 0.815, 0.1576], ["C", "2i", 0.0378, 0.3252, 0.3186], ["C", "2i", 0.0588, 0.9319, 0.6458], ["C", "2i", 0.0681, 0.7836, 0.6019], ["C", "2i", 0.1499, 0.2827, 0.1982], ["C", "2i", 0.1511, 0.1324, 0.161], ["C", "2i", 0.2633, 0.0806, 0.0359], ["C", "2i", 0.3402, 0.7334, 0.8573], ["C", "2i", 0.3443, 0.8892, 0.8802], ["C", "2i", 0.4363, 0.9864, 0.7808], ["C", "2i", 0.4306, 0.6744, 0.7379], ["C", "2i", 0.4736, 0.2286, 0.3589], ["C", "2i", 0.472, 0.0727, 0.3378], ["I", "2i", 0.3331, 0.311, 0.5413], ["Br", "2i", 0.1203, 0.3432, 0.8677], ["Br", "2i", 0.3135, 0.6736, 0.2396]], "relaxed_in": "r²SCAN+rVV10", "starting_structure": "a measured one from the Crystallography Open Database"}, "values": {"filled_shells": {"N 2p": {"electrons_per_atom": 3.6, "centre_eV": -5.03, "lower_mark_eV": -9.8, "upper_mark_eV": -1.8}, "H 1s": {"electrons_per_atom": 0.7, "centre_eV": -6.11, "lower_mark_eV": -10.2, "upper_mark_eV": -3.3}, "Zn 3d": {"electrons_per_atom": 10.0, "centre_eV": -5.47, "lower_mark_eV": -6.1, "upper_mark_eV": -4.2}, "C 2p": {"electrons_per_atom": 2.8, "centre_eV": -5.13, "lower_mark_eV": -9.9, "upper_mark_eV": -1.4}, "I 5p": {"electrons_per_atom": 4.9, "centre_eV": -1.49, "lower_mark_eV": -4.2, "upper_mark_eV": -0.2}, "Br 4p": {"electrons_per_atom": 5.6, "centre_eV": -1.16, "lower_mark_eV": -3.1, "upper_mark_eV": -0.5}}, "shares_within_0.3_eV_of_the_valence_band_top_percent": {"C 2p": 42, "I 5p": 37, "Br 4p": 16, "N 2p": 3, "the rest": 1}, "shares_within_0.3_eV_of_the_conduction_band_bottom_percent": {"C 2p": 66, "N 2p": 27, "Br 4p": 2, "I 5p": 1, "the rest": 3}, "shares_of_the_highest_filled_state_percent": {"C 2p": 50, "I 5p": 34, "Br 4p": 10, "N 2p": 6, "the rest": 1}, "shares_of_the_lowest_empty_state_percent": {"C 2p": 65, "N 2p": 29, "Br 4p": 1, "I 5p": 1, "the rest": 3}}, "ground_state": {"method": "r²SCAN+rVV10", "program": "our DFT code", "energy_above_hull_meV_per_atom": 246, "magnetic_order": "none"}, "notes_on_the_results": {"notes": ["What a shell has below the lowest energy that is counted, as in the 2s bands of N, O and F, is left out, so its count can be short. That limit may run through a band here, so the marks and centres of H 1s may depend on it.", "The remaining notes are on the crystal's structure and ground state.", "In our tests on crystals of molecules, so narrow a gap in r²SCAN+rVV10 was typically 25 to 40% narrower than HSE06's, which may itself be too narrow."]}, "run_times": {"this_property": ["Our DFT code, r²SCAN+rVV10 single point with density of states (54 atoms, 36 k-points, 336-point k-mesh for the density of states): 5.0 min on 16 vCPUs (Intel Xeon)."]}}